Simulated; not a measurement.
{"formula": "Ti3CrC2As2", "space_group": "P3m1", "property": "surface energy and work function", "of": {"face": "(0 0 0 1)", "terminations": ["half a plane of As, with Ti at 1.87 Å beneath it as cut", "half a plane of As, with Cr at 1.68 Å beneath it as cut"]}, "method": {"name": "r²SCAN on a slab", "program": "dft", "known_error": "In our r²SCAN tests on four faces of Fe and Ni, work functions were 0.25 to 1.0 eV too low, and Fe's mean surface energy matched measurement; other magnets' are untested."}, "notes": ["The slab was started in the crystal's magnetic order, and no other was tried at the face.", "The surface stress is rough: in our test on one face of a metal, it went from 0.8 to 1.9 N/m with the mesh and the thickness.", "The moments are sizes, for each element's outermost atoms, however deep those lie. Each is within a sphere whose radius is about 0.4 of its atom's shortest bond, so a change in that bond at the face changes the value by that alone.", "The cut leaves half of one plane on each side, and a face that ends in a whole plane can have very different values.", "The cut breaks 16.9 Cr–As (2.48 to 2.52 Å) and 16.9 Ti–As (2.62 to 2.65 Å) bonds per nm², for the two new faces together.", "The slab's two sides differ, so its energy and stress are their means, and any pair of numbers is in the order of the terminations.", "The slab is bare and stoichiometric. A learned potential (PET-OMat) chose its cut and starting positions, from which r²SCAN relaxed it, with its middle held. A reconstruction may have been missed, and no other thickness was tried.", "The remaining notes are on the crystal's structure and ground state.", "r²SCAN puts the magnetic metals Cr, Fe and Co too low in energy beside many of their compounds, so one that has been made can seem unstable, most of all where that element is among its competing phases.", "A non-collinear magnetic order, of which none was calculated, may be lower.", "r²SCAN can give a metal moments that are too large, or that the real one lacks, and can choose the wrong order."], "caution": "Some of these results are doubtful; see the notes after them.", "values": {"mean_surface_energy_J_per_m2": 1.71, "work_function_eV": [5.66, 5.44], "mean_tensile_surface_stress_averaged_over_directions_N_per_m": 3.6, "outer_atoms_move_out_from_slab_middle_A": [{"As": -0.1}, {"As": 0.07}], "moment_within_spheres_of_topmost_atoms_μB": [{"Cr": 1.94}, {"Cr": 1.94}], "their_moment_within_spheres_in_the_crystal_μB": [{"Cr": 1.98}, {"Cr": 1.98}]}, "structure": {"cell": {"a": 3.203, "c": 11.626}, "sites": [["Ti", "1a", 0, 0, 0], ["Ti", "1a", 0, 0, 0.3146], ["Ti", "1b", "1/3", "2/3", 0.5097], ["Cr", "1b", "1/3", "2/3", 0.8154], ["C", "1c", "2/3", "1/3", 0.4124], ["C", "1c", "2/3", "1/3", 0.9072], ["As", "1a", 0, 0, 0.6709], ["As", "1b", "1/3", "2/3", 0.1571]], "relaxed_in": "r²SCAN", "starting_structure": "a calculated one from the Open Quantum Materials Database", "slab": {"atoms": 32, "thickness_A": 11.6, "surface_cell": {"a": 5.55, "b": 6.4, "gamma": 90.0}}}, "ground_state": {"method": "r²SCAN", "program": "dft", "energy_above_hull_meV_per_atom": 66, "magnetic_order": "antiferromagnetic"}, "notes_on_the_results": {"notes": ["Relaxing moves As atoms by up to 1.8 Å, so the values are of a face that has rearranged, and may no longer end as it was cut.", "Another cut of this face gives 1.71 J/m², as the mean of its two sides.", "The remaining notes are on the crystal's structure and ground state.", "In its magnetic order, a distortion shifts atoms by up to 0.06 Å, which is averaged out in the structure that is given."]}, "run_times": {"this_property": ["The learned potential PET-OMat, first guess at the structure, which DFT may not use (32 atoms): 12 s on 4 vCPUs (AMD EPYC).", "The learned potential PET-OMat, screening and relaxations of candidate slabs, 3 runs (at most 96 atoms): from 46 s (1 face) to 2.1 min (5 faces) on 16 vCPUs (AMD EPYC), summing to 4.0 min.", "r²SCAN relaxation in a fixed cell, 5 runs (spin-polarised, cell with vacuum): from 3.2 min (32 atoms, 42 k-points, 6 steps) to 27 min (96 atoms, 18 k-points, 8 steps) on 16 vCPUs, summing to 62 min.", "r²SCAN single point, 9 runs (spin-polarised): from 98 s (32 atoms, 540 k-points) to 52 min (96 atoms, 45 k-points, cell with vacuum) on 16 vCPUs, summing to 2.0 h.", "Together these used 49 vCPU-hours.", "These runs were for 5 cuts of its faces together."]}}